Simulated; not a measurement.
{"title": "A matched pair for the selective deposition of Mo: MoOCl₄, with no inhibitor, on WC(0001) and on SiO₂", "precursor": "MoOCl₄ [tetrachlorooxomolybdenum]", "co-reactant": "H₂ [hydrogen]", "series": ["Selective deposition: MoOCl₄ [tetrachlorooxomolybdenum], with no inhibitor, on two surfaces. The first is each member in turn, and the second is amorphous SiO₂ with 4.1 OH per nm²", "Selective deposition: each precursor, with no inhibitor, on two surfaces. The first is bare WC(0001), ending in W, and the second is amorphous SiO₂ with 4.1 OH per nm²"], "method": "Plane-wave PAW DFT, on periodic slabs. Learned potentials quenched any glass and proposed the poses and paths, and r²SCAN+rVV10 refined the lowest, so it gives the structures, bond lengths and charges. The other functionals' energies are single points on those structures, with hybrids only where the slab has a gap. A lower pose or path may exist, and only a few sorts of first reaction were searched.", "known_errors": "Such calculations failed our test of whether they predict a measured selectivity. A kinetic rule, which we fixed beforehand, turned their energies into a call of growth on one surface, on the other, or with no selectivity. It was right for 22 of 50 published cases (44%), where always saying “no selectivity” is right for 25. Of the 25 selective cases it got 6 and had 3 backwards, and it called 9 of the other 25 selective. Where all the functionals agreed it was right for 19 of 38. On 24 further cases it got 11, as does that same guess. This tests the slabs, the energies and that rule together, and says nothing of any one energy's accuracy. The simpler comparisons of rates that are given here weren't tested themselves, and neither they nor the methods' agreement should be read as a forecast of whether or where a film grows. Each surface is one small, ideal patch, which is taken to stay as it is. A rate is that of the most reactive site that was found, however scarce, so a face with few such sites can seem as reactive as one with many. Steps, grain boundaries, dirt, later reactions, the precursor's decomposition in the gas and the growth of nuclei are left out, so a ratio of first steps' rates isn't a film's selectivity. This method's transition states missed our check against measurements: r²SCAN+rVV10 put 18 of 19, mostly of small molecules on silicon and metals, lower against the gas than experiments do, and was off by 0.38 eV on average (76% of their mean size, or 3.7 decades in a rate at 250 °C), and rev-vdW-DF2 by 0.30 eV (59%). A second check judged r²SCAN+rVV10's mean errors by pass marks that we fixed beforehand. Its measurements are mostly of small molecules, and its desorptions mostly of weakly bound ones, near 200 K. The 55 free-energy barriers to desorption from metals were 22% off, mostly too high, which passes, but is no better than guessing one value for all (rev-vdW-DF2 was 30% off, mostly too low, and misses). Without Au and Ag r²SCAN+rVV10's error is 32%, which would miss. The 31 on bare oxides and graphite were 18% off, which passes (rev-vdW-DF2 was 29% off, and misses). The 20 prefactors of desorption were 1.5 decades off, mostly too high, which only just passes, but is no better than guessing one value for all. The 16 free-energy barriers to a first reaction on metals were 26% off, mostly too low, which misses (rev-vdW-DF2 was 26% off, mostly too low, and misses). The 14 free-energy barriers to a layer's decomposition on metals were 51% off, mostly too high, which misses, and is no better than guessing one value for all (rev-vdW-DF2 was 50% off, and misses). The worst was four times too high, in a perfect layer that left its fragments no free site, and 3 more layers gave no value. The 10 chances that a precursor reacts at a collision were 4.2 decades off, too high in 8, which misses, and is no better than guessing one value for all (rev-vdW-DF2 was 4.0 decades off, too high in 8, and misses). About half of those references are our estimates from the dose that saturates a face, whereas the calculation is for its best site. The 12 chances that H₂ or CH₄ reacts at a collision with a metal were 1.6 decades off, too high in 12, which passes (rev-vdW-DF2 was 1.0 decades off, too high in 10, and passes). The 43 full layers' densities were 27% off, which misses. On metals the outcome was right for 42 of 43 molecules that react on heating, and 18 of 27 that leave whole, which misses. Another 5 of its slowest cases hadn't ended. No rate was checked for a precursor of Mo, Ru or Hf, on a native oxide, or for any precursor on a layer. The SiO₂ slab isn't in its lowest form. The values here count from the slab as it was prepared, unless they say otherwise.", "definitions": "Energies are electronic ones, in eV, with no zero-point term. A binding energy, a top and a reaction energy count from the surface and the molecule apart, and are negative where they lie lower. A reaction's top is its highest saddle, or what stands in for one, and its products may lie higher still. Its barrier is that top above the whole molecule's bound state, as it's given. No barrier was searched between that state and the gas or a path's start, so the desorption barrier is taken as the binding's size. A reaction's values are those of the site where its path was followed, and its product may lie lower at another. A table of the fastest reaction's rates takes each method's own fastest at each temperature. A star marks what is bound to the surface, and ·H a molecule or ligand that has taken up a hydrogen.", "rates": {"about": "Rates are by transition-state theory, from each named method's energies on r²SCAN+rVV10's structures, with a value for each temperature. The spread is the range of the methods' logarithms. rev-vdW-DF2 and optB88-vdW are close kin, so their agreement shows little. Gases are ideal, with their translation, rigid rotation, symmetry number and spin. Calculated vibrations are r²SCAN+rVV10's harmonic ones, of the whole molecule and of the surface's light atoms that it engages. A small imaginary one counts as real, and any under 50 cm⁻¹ is raised to that. Estimated vibrations come from a rule of ours, which turns a gas's rigid motions into soft vibrations and is fitted to calculated ones, so their prefactors are only typical ones. On 919 calculated states, most of them outside that fit, it misses the free energy's thermal part by 12% on average (about 13-fold in a rate at 280 °C), and by far more with bulky ligands, so it's shifted to match a like calculated state where there is one. Where H₂ meets a precursor's fragment, the estimate for a top or an added product is instead the median of the like calculated ones, which misses those by 7% on average. Every site is taken to cover 0.2 nm², to match the calculated one, to ignore its neighbours and to trap each molecule that strikes it while it's empty. Desorption follows from that by detailed balance. “At once” marks a constant over kT/h, about 10¹³ s⁻¹, where this theory fails and no spread is given. A reaction's rate is how fast an unreacted site is converted for good, if that were its only reaction. A product can fall back until its by-product leaves, or until a further step uses it up, which is assumed to take a second. Only the time that a site spends unreacted is counted, so a rate can exceed that step's. A reaction with no barrier, whose product lies below the bound molecule, is taken straight from the gas, with no wait as that molecule, so its rate is an upper limit. An H atom that splits off an arriving molecule on a metal is assumed not to return. The rate includes the wait for a molecule, so it can't exceed the collisions, and methods that all reach that limit may still differ on the barrier. Tunnelling, other conformers and a weakly bound molecule's free gliding are left out, so the spread isn't the whole error. These are single steps on an ideal face, and not rates of growth.", "celsius": [250, 400, 550], "pressures_Pa": {"precursor": 10, "co-reactant": 100}}, "surfaces": {"WC(0001)": {"is": "bare WC(0001), ending in W", "work_function_eV": {"r²SCAN+rVV10": 5.17}}, "SiO₂": {"is": "amorphous SiO₂ with 4.1 OH per nm²", "note": "This is one patch of 1.5 nm² of one glass, whose sites differ from each other and from other patches'. It has strained small rings, and hollows about 5 Å deep.", "slab's_band_edges_from_the_vacuum_eV": {"r²SCAN+rVV10": {"highest_filled": -8.15, "lowest_empty": -1.93}, "HSE06-D3(BJ)": {"highest_filled": -9.09, "lowest_empty": -1.75}}}}, "precursor_on_the_clean_surfaces": {"WC(0001)": {"cell": "0.88 nm², 84 atoms before the gas, 3×3 k-points and 540 eV", "whole_molecule": {"held_by": "8 bonds between its Cl and the face's W", "shortest_distances_Å": {"its Cl to the face's W": 2.51}, "its_most_stretched_bond": "Mo–Cl, by 12%", "bader_charge_of_the_bound_molecule_e": -1.62, "binding_energy_eV": {"r²SCAN+rVV10": -3.82, "rev-vdW-DF2": -3.64, "optB88-vdW": -3.63, "spread": "0.19 eV (5%)"}, "vibrations": "calculated", "desorption": {"log10_prefactor_per_second_at_400_C": 16.7, "log10_rate_constant_per_second": {"r²SCAN+rVV10": [-18.8, -10.8, -5.8], "rev-vdW-DF2": [-17.1, -9.5, -4.8], "optB88-vdW": [-17.0, -9.4, -4.7], "spread": [1.8, 1.4, 1.1]}}}, "fastest_reaction_by_r²SCAN+rVV10_at_400_C": {"equation": "MoOCl₄ → MoOCl₃* + Cl*", "doubts": ["Some of these results are doubtful; see the notes after them."], "sort": "scission of its Mo–Cl bond", "bader_charge_of_the_gas's_atoms_at_its_end_e": -2.68, "reaction_energy_eV": {"r²SCAN+rVV10": -7.21, "rev-vdW-DF2": -6.64, "optB88-vdW": -6.54, "spread": "0.67 eV (9%)"}, "vibrations": "calculated", "notes_on_the_results": {"doubts": ["No barrier was found on the path to its product, so its rate is an upper limit.", "Its reaction energy is that of a lower form of the product, to which no way was calculated."]}}, "log10_rate_of_the_fastest_reaction_per_site_per_second": {"r²SCAN+rVV10": [4.2, 4.1, 4.1], "rev-vdW-DF2": [4.2, 4.1, 4.1], "optB88-vdW": [4.2, 4.1, 4.1], "spread": [0.0, 0.0, 0.0]}, "other_reactions": [{"equation": "MoOCl₄ → MoCl₄* + O*", "notes_on_the_results": {"doubts": ["No path was found."]}}]}, "SiO₂": {"cell": "1.45 nm², 101 atoms before the gas, 1×1 k-points and 540 eV", "whole_molecule": {"held_by": "1 bond between its Mo and the face's O and 1 hydrogen bond between its Cl and the face's H", "shortest_distances_Å": {"its Mo to the face's O": 2.42, "its Cl to the face's H": 2.36}, "its_most_stretched_bond": "Mo–Cl, by 4%", "bader_charge_of_the_bound_molecule_e": -0.02, "binding_energy_eV": {"r²SCAN+rVV10": -0.96, "rev-vdW-DF2": -0.78, "optB88-vdW": -0.95, "HSE06-D3(BJ)": -0.97, "ωB97M-V": -0.99, "spread": "0.21 eV (22%)"}, "vibrations": "calculated", "desorption": {"log10_prefactor_per_second_at_400_C": 17.2, "log10_rate_constant_per_second": {"r²SCAN+rVV10": [9.2, 11.0, 12.1], "rev-vdW-DF2": [10.9, 12.3, 13.2], "optB88-vdW": [9.3, 11.0, 12.1], "HSE06-D3(BJ)": [9.0, 10.9, 12.0], "ωB97M-V": [8.9, 10.7, 11.9], "spread": [2.0, 1.6, 1.3]}}}, "fastest_reaction_by_r²SCAN+rVV10_at_400_C": {"equation": "O–H* + MoOCl₄ → O–MoOCl₃* + HCl", "doubts": ["Some of these results are doubtful; see the notes after them."], "sort": "exchange of its Cl with the face's O–H", "lengths_at_its_top_Å": {"O–Mo, forming": 3.18}, "barrier_eV": {"r²SCAN+rVV10": 0.66, "rev-vdW-DF2": 0.58, "optB88-vdW": 0.61, "HSE06-D3(BJ)": 0.63, "ωB97M-V": 0.68, "spread": "0.10 eV (15%)"}, "top_eV": {"r²SCAN+rVV10": -0.3, "rev-vdW-DF2": -0.2, "optB88-vdW": -0.33, "HSE06-D3(BJ)": -0.34, "ωB97M-V": -0.31, "spread": "0.14 eV (47%)"}, "reaction_energy_with_the_by_product_in_the_gas_eV": {"r²SCAN+rVV10": 0.03, "rev-vdW-DF2": 0.08, "optB88-vdW": -0.03, "HSE06-D3(BJ)": -0.04, "ωB97M-V": -0.06, "spread": "0.14 eV"}, "the_same_with_the_product_settled_to_a_lower_form_which_the_rates_do_not_use_eV": {"r²SCAN+rVV10": -0.5, "rev-vdW-DF2": -0.35, "optB88-vdW": -0.5, "HSE06-D3(BJ)": -0.54, "ωB97M-V": -0.63, "spread": "0.28 eV (56%)"}, "desorption_barrier_of_the_by_product_eV": {"r²SCAN+rVV10": 0.5, "rev-vdW-DF2": 0.4, "optB88-vdW": 0.44, "HSE06-D3(BJ)": 0.42, "ωB97M-V": 0.36, "spread": "0.14 eV (28%)"}, "vibrations": "calculated", "log10_prefactor_per_second_at_400_C": 13.0, "notes_on_the_results": {"doubts": ["Its top is that of an earlier step, on the one way that DFT traced back from its path's start, and another way might be lower."]}}, "log10_rate_of_the_fastest_reaction_per_site_per_second": {"r²SCAN+rVV10": [1.4, 1.0, 0.8], "rev-vdW-DF2": [0.5, 0.3, 0.2], "optB88-vdW": [1.8, 1.3, 1.0], "HSE06-D3(BJ)": [1.9, 1.4, 1.1], "ωB97M-V": [1.6, 1.1, 0.9], "spread": [1.4, 1.1, 0.9]}, "other_reactions": [{"equation": "O–H* + MoOCl₄ → O–MoCl₄(OH)*", "doubts": ["Some of these results are doubtful; see the notes after them."], "r²SCAN+rVV10": {"top_eV": -0.11, "reaction_energy_eV": -0.13}, "notes_on_the_results": {"doubts": ["At 400 °C its product mostly falls back.", "Its product is only a shoulder just past the saddle, and no settled form of it was found."]}}]}}, "co_reactant_on_the_clean_surface": {"WC(0001)": {"cell": "0.88 nm², 84 atoms before the gas, 3×3 k-points and 510 eV", "whole_molecule": {"held_by": "2 bonds between its H and the face's W", "shortest_distances_Å": {"its H to the face's W": 1.9}, "its_most_stretched_bond": "H–H, by 14%", "bader_charge_of_the_bound_molecule_e": -0.13, "binding_energy_eV": {"r²SCAN+rVV10": -0.54, "rev-vdW-DF2": -0.45, "optB88-vdW": -0.41, "spread": "0.13 eV (24%)"}, "vibrations": "calculated", "desorption": {"log10_prefactor_per_second_at_400_C": 14.4, "log10_rate_constant_per_second": {"r²SCAN+rVV10": [10.2, 11.1, 11.7], "rev-vdW-DF2": [11.0, 11.7, 12.2], "optB88-vdW": [11.4, 12.1, 12.5], "spread": [1.2, 1.0, 0.8]}}}, "fastest_reaction_by_r²SCAN+rVV10_at_400_C": {"equation": "H₂ → H* + H*", "doubts": ["Some of these results are doubtful; see the notes after them."], "sort": "scission of its H–H bond", "lengths_at_its_top_Å": {"H–H, parting": 1.17}, "bader_charge_of_the_gas's_atoms_at_its_end_e": -1.15, "barrier_eV": {"r²SCAN+rVV10": 0.18, "rev-vdW-DF2": 0.19, "optB88-vdW": 0.21, "spread": "0.03 eV (17%)"}, "top_eV": {"r²SCAN+rVV10": -0.35, "rev-vdW-DF2": -0.26, "optB88-vdW": -0.2, "spread": "0.15 eV (43%)"}, "reaction_energy_eV": {"r²SCAN+rVV10": -2.3, "rev-vdW-DF2": -2.0, "optB88-vdW": -1.91, "spread": "0.39 eV (17%)"}, "vibrations": "calculated", "log10_prefactor_per_second_at_400_C": 12.7, "notes_on_the_results": {"doubts": ["Its reaction energy is that of a lower form of the product, to which no way was calculated."]}}, "log10_rate_of_the_fastest_reaction_per_site_per_second": {"r²SCAN+rVV10": [6.2, 6.1, 5.9], "rev-vdW-DF2": [6.1, 5.9, 5.6], "optB88-vdW": [5.9, 5.6, 5.3], "spread": [0.3, 0.5, 0.6]}}}, "co_reactant_on_what_the_precursor_leaves_at_250_C": {"SiO₂": {"the_fragment": "It's the product of O–H* + MoOCl₄ → O–MoOCl₃* + HCl. The fragment is taken as given. By r²SCAN+rVV10 at 250 °C and 10 Pa it forms at 10^1.4 s⁻¹ for each site. That first reaction has doubts of its own. An atom that is called the face's may be the fragment's.", "cell": "1.45 nm², 105 atoms before the gas, 1×1 k-points and 540 eV", "whole_molecule": {"held_by": "no bond or hydrogen bond, going by distances", "shortest_distances_Å": {"its H to the face's Cl": 3.47}, "bader_charge_of_the_bound_molecule_e": 0.0, "binding_energy_eV": {"r²SCAN+rVV10": -0.02, "rev-vdW-DF2": -0.02, "optB88-vdW": -0.03, "HSE06-D3(BJ)": -0.04, "ωB97M-V": -0.03, "spread": "0.02 eV"}, "vibrations": "calculated", "desorption": {"log10_prefactor_per_second_at_400_C": 11.1, "log10_rate_constant_per_second": {"r²SCAN+rVV10": [12.0, 11.8, 11.6], "rev-vdW-DF2": [11.9, 11.8, 11.6], "optB88-vdW": [11.9, 11.7, 11.6], "HSE06-D3(BJ)": [11.8, 11.7, 11.5], "ωB97M-V": [11.9, 11.7, 11.6], "spread": [0.2, 0.1, 0.1]}}}, "fastest_reaction_by_r²SCAN+rVV10_at_400_C": {"equation": "MoOCl₃* + H₂ → MoHOCl₂* + HCl", "sort": "transfer of its hydrogen to the fragment's Cl", "lengths_at_its_top_Å": {"H–H, parting": 0.79, "H–Cl, forming": 2.05, "Mo–H, forming": 2.06}, "barrier_eV": {"r²SCAN+rVV10": 1.24, "rev-vdW-DF2": 1.26, "optB88-vdW": 1.28, "HSE06-D3(BJ)": 1.26, "ωB97M-V": 1.21, "spread": "0.07 eV (6%)"}, "top_eV": {"r²SCAN+rVV10": 1.21, "rev-vdW-DF2": 1.24, "optB88-vdW": 1.25, "HSE06-D3(BJ)": 1.22, "ωB97M-V": 1.18, "spread": "0.07 eV (6%)"}, "reaction_energy_with_the_by_product_in_the_gas_eV": {"r²SCAN+rVV10": 1.04, "rev-vdW-DF2": 1.02, "optB88-vdW": 1.09, "HSE06-D3(BJ)": 0.84, "ωB97M-V": 0.74, "spread": "0.35 eV (34%)"}, "desorption_barrier_of_the_by_product_eV": {"r²SCAN+rVV10": 0.39, "rev-vdW-DF2": 0.35, "optB88-vdW": 0.45, "HSE06-D3(BJ)": 0.42, "ωB97M-V": 0.39, "spread": "0.10 eV (26%)"}, "vibrations": "calculated", "log10_prefactor_per_second_at_400_C": 8.9}, "log10_rate_of_the_fastest_reaction_per_site_per_second": {"r²SCAN+rVV10": [-8.8, -6.0, -4.2], "rev-vdW-DF2": [-9.0, -6.2, -4.3], "optB88-vdW": [-9.1, -6.2, -4.4], "HSE06-D3(BJ)": [-8.8, -6.0, -4.2], "ωB97M-V": [-8.5, -5.8, -4.0], "spread": [0.6, 0.4, 0.4]}, "other_reactions": [{"equation": "MoOCl₃* + H₂ → MoHCl₃(OH)*", "r²SCAN+rVV10": {"top_eV": 2.19, "reaction_energy_eV": 1.09}, "notes_on_the_results": {"doubts": ["At 400 °C its product mostly falls back."]}}]}}, "comparison": {"about": "These are calculated steps on ideal slabs, and no forecast of whether or where a film grows, even where the methods agree. A rule that we built on such steps called 22 of 50 published cases of selective deposition rightly (44%), where always saying “no selectivity” gets 25. What follows comes from the same states as the rates above. The precursor's uptake is how often an empty site gains it for at least a second. Where the bound molecule stays that long, every collision is assumed to count, less any that a calculated saddle before that state turns back. Otherwise it's the collisions times the chance of its likeliest reaction that leaves its central atom there. It has a range where a product can fall back or carry that atom off, or where the whole molecule, if it ignored its neighbours, would fill most sites but leaves within a second, as the further step that uses that state up takes a second or no time. Where r²SCAN+rVV10 has a by-product leave within that second, its calculated exit is the further step, and gives no range.", "log10_of_the_precursor's_uptake_on_WC(0001)_over_that_on_SiO₂": {"r²SCAN+rVV10": [2.7, 3.1, 3.3], "rev-vdW-DF2": [3.6, 3.8, 3.8], "optB88-vdW": [2.4, 2.8, 3.0], "spread": [1.2, 1.0, 0.8]}, "at_400_C": "By r²SCAN+rVV10, on WC(0001) the precursor binds by 3.8 eV and stays, and is assumed to be taken up at every collision, which is an upper limit, as any barrier on its way in is left out. On SiO₂ the precursor is taken up by reacting (O–H* + MoOCl₄ → O–MoOCl₃* + HCl), at about 10^1 s⁻¹. On SiO₂ that reaction may have an easier way than the one that is given, so the rate may be too low. Its calculated uptake is at least tenfold faster on WC(0001) by all 3 methods. It's over 1 s⁻¹ on both by all 3 methods."}, "run_times": {"about": "Measured hours of all the calculations that this pair draws on, most of which other records share. A card is a GPU.", "programs": ["dft", "dft", "PET-MAD-S 1.6.0", "simple-dftd3 1.7"], "r²SCAN+rVV10": {"core_hours": 256.19}, "rev-vdW-DF2": {"core_hours": 25.16}, "optB88-vdW": {"core_hours": 26.09}, "HSE06-D3(BJ)": {"core_hours": 8.16, "card_hours": 0.06}, "ωB97M-V": {"core_hours": 15.48, "card_hours": 0.13}, "searches, and other runs": {"core_hours": 167.38, "card_hours": 0.1}}}